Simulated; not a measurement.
{"formula": "InMoO4", "space_group": "P2_1/c", "property": "effective masses", "method": {"name": "r²SCAN+U without spin–orbit coupling or phonons, as the bare bands' conductivity masses, averaged over each edge's carriers at 300 K", "program": "The DFT code and BoltzTraP2 26.3.1"}, "notes": ["A carrier's mass is the harmonic mean over directions.", "The distance to the next band is the least at one k-point, among the states within 0.1 eV of the edge.", "A density-of-states mass is that of one band with both spins which would hold as many carriers.", "Spin–orbit coupling on its heavy atoms can change the masses markedly.", "The moments are held in their order, which a real crystal may have lost at 300 K. Another order, even of nearly the same energy, can halve or double a heavy mass.", "These masses can depend strongly on the U, and with the same U two codes differed by a quarter in one of our tests. Real carriers in such a crystal may hop as small polarons, which are left out.", "Coordinates of k are in the reciprocal axes of the conventional cell.", "The remaining notes are on the crystal's structure and ground state.", "The gap in r²SCAN+U may be too narrow, but a U on Mo or W can also open a gap in a crystal that is really a metal.", "r²SCAN+U can choose the wrong magnetic order, or give one to a crystal that really has none.", "A U can give moments to a compound with one d electron that really has none, as it does the metal SrVO₃, and VO₂, whose ions really pair."], "caution": "Some of these results are doubtful; see the notes after them.", "values": {"electron_mass_mₑ": 2.0, "electron_masses_by_direction_mₑ": {"along b": 1.6, "at 13° from the normal to the bc plane": 2.0, "at 13° from c": 2.8}, "electron_density_of_states_mass_mₑ": 1.8, "effective_density_of_conduction_states_at_300_K_per_cm3": 6e+19, "conduction_bottom_at": "near k = (0.32, 0, 0.3)", "distance_to_the_next_conduction_band_of_its_spin_eV": 0.06, "distance_to_the_conduction_bottom_of_the_other_spin_eV": 0.51, "hole_mass_mₑ": 3.9, "hole_masses_by_direction_mₑ": {"at 9° from c": 2.5, "along b": 4.8, "at 9° from the normal to the bc plane": 5.9}, "hole_density_of_states_mass_mₑ": 4.7, "effective_density_of_valence_states_at_300_K_per_cm3": 2.6e+20, "valence_top_at": "near k = (0.3, 0, −0.5)", "distance_to_the_next_valence_band_of_its_spin_eV": 0.0, "distance_to_the_valence_top_of_the_other_spin_eV": 1.49}, "structure": {"cell": {"a": 7.453, "b": 5.256, "c": 7.497, "beta": 101.06}, "sites": [["In", "4e", 0.1613, 0.2385, 0.3469], ["Mo", "4e", 0.3291, 0.748, 0.6679], ["O", "4e", 0.1026, 0.5738, 0.1884], ["O", "4e", 0.1954, 0.0547, 0.091], ["O", "4e", 0.3103, 0.6071, 0.9275], ["O", "4e", 0.4429, 0.1006, 0.7916]], "relaxed_in": "r²SCAN+U (U = 2.7 eV on Mo)", "starting_structure": "a calculated one from the Alexandria database"}, "ground_state": {"method": "r²SCAN+U", "program": "dft", "energy_above_hull_meV_per_atom": 26, "magnetic_order": "ferromagnetic"}, "notes_on_the_results": {"notes": ["The remaining notes are on the crystal's structure and ground state.", "Another structure of this formula, one from Alexandria in space group Cmmm, lies 18 meV per atom below the crystal."], "on_the_method": {"known_error": "We have no test on magnets or on bands as narrow as its holes', whose masses depend strongly on the functional and the U, and whose real carriers often hop as small polarons."}}, "run_times": {"this_property": ["r²SCAN+U single point with band energies, 7 runs (24 atoms, 128 k-points, spin-polarised): from 23 s (bands at 2 k-points) to 66 s (bands at 262 k-points) on 16 vCPUs (AMD EPYC), summing to 5.5 min.", "BoltzTraP2, band interpolation and Boltzmann transport (24 atoms, 8 bands, 612 irreducible k-points): 27 s on 4 vCPUs (Intel Xeon).", "Together these used 90 vCPU-minutes."]}}